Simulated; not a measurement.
{"formula": "Cs2Li2NbTe4", "space_group": "C222", "property": "band gap", "method": {"name": "HSE06, without phonons or spin–orbit coupling", "program": "dft", "known_error": "In our one test on a magnet of a 4d or 5d metal HSE06's gap was about 2 eV wider than the measured one, and in 44 magnetic insulators of 3d metals it missed by 0.7 eV on average."}, "notes": ["The least direct gap is taken within one spin.", "Spin–orbit coupling, which is left out, may narrow or close this gap.", "In our tests on 257 tellurides, it took 0.2 eV off the gap in the median, and up to 0.6.", "HSE06's band edges were sought on its k-mesh, at points where the ground state's bands lie at or near their edges, and where its own levels pointed to a narrower gap. So a place that symmetry doesn't fix is usually taken from those bands, and is only rough.", "HSE06 with spin–orbit coupling isn't set up here for magnets.", "An atomic sphere holds only a third to three quarters of a 4d or 5d ion's spin.", "Coordinates of k are in the reciprocal axes of the conventional cell.", "The remaining notes are on the crystal's structure and ground state.", "r²SCAN+rVV10 can give a metal moments that are too large, or that the real one lacks, and can choose the wrong order."], "caution": "Some of these results are doubtful; see the notes after them.", "structure": {"cell": {"a": 6.632, "b": 14.867, "c": 6.619}, "sites": [["Cs", "4k", 0.25, 0.25, 0.2639], ["Li", "2a", 0, 0, 0], ["Li", "2c", 0.5, 0, 0.5], ["Nb", "2b", 0, 0.5, 0], ["Te", "8l", 0.236, 0.3982, 0.766]], "relaxed_in": "r²SCAN+rVV10", "starting_structure": "a calculated one from the Open Quantum Materials Database"}, "values": {"band_gap_eV": 0.35, "gap_type": "indirect", "valence_top_at": "zone-boundary point k = (0.5, 0.5, 0.5)", "conduction_bottom_at": "Γ", "least_direct_gap_eV": 1.09, "least_direct_gap_at": "near k = (0.36, 0.05, 0.5)", "band_gap_with_spin_orbit_eV": null, "sizes_of_the_largest_moments_within_atomic_spheres_μB": {"Nb": 0.69}}, "ground_state": {"method": "r²SCAN+rVV10", "program": "dft", "energy_above_hull_meV_per_atom": 55, "band_gap_eV": 0.0, "band_gap_with_spin_orbit_eV": 0.0, "magnetic_order": "ferromagnetic", "kind_of_order_is_decided_in_this_method": false}, "notes_on_the_results": {"notes": ["Both edges belong to the majority spin.", "HSE06 can hold up moments and open a false gap in a compound of a 4d or 5d metal that is really a metal, as many ruthenates and molybdates are.", "The remaining notes are on the crystal's structure and ground state.", "The magnetic order is undecided, since the lowest states are too close to rank with confidence."]}, "run_times": {"this_property": ["HSE06 single point with band energies, 2 runs (9 atoms, 48 k-points, spin-polarised): 61 s (bands at 4 k-points) and 2.1 min (bands at 9 k-points) on 16 vCPUs (Intel Xeon).", "HSE06 single point with band energies (9 atoms, 48 k-points, bands at 4 k-points, spin-polarised): 27 s on 32 vCPUs (AMD EPYC).", "PBEsol+U single point, 2 runs (9 atoms, 15 k-points, spin-polarised): 5 to 6 s each on 4 vCPUs (AMD EPYC).", "PBEsol+U search for the lowest filling of the orbitals (9 atoms, 15 k-points, spin-polarised, light settings): 46 s on 4 vCPUs (AMD EPYC).", "Together these used 69 vCPU-minutes."]}}